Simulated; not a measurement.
{"formula": "Ba2HfSe2S2", "space_group": "I4/mmm", "property": "point defect", "of": {"defect": "S on Se's site"}, "method": {"name": "HSE06 supercell at one k-point, with the atoms held where r²SCAN+rVV10 left them after a search in PBEsol, and corrected for its size", "program": "VASP 6.6.1, with our DFT code for the band gap and the permittivities, and pydefect 0.10.1 for the correction"}, "notes": ["Charges from +2 to −2 were calculated, in a supercell of 56 atoms whose images lie 9.9 Å apart. There, at one mean-value k-point, away from Γ, VASP relaxed 16 defect structures with PBEsol, and then, with r²SCAN+rVV10, the best at each charge that the defect held. A relaxation stops, often at its first step in the second functional, once it is predicted to gain under 4 meV more in the first or 8 meV in the second, and that gain is counted. One that runs out of steps may have up to 50 meV left. The size correction (after Kumagai and Oba) uses a static permittivity of 17 to 30 by axis.", "An electron that might trap itself beside it wasn't sought. Only the nearest neighbours are listed, so longer bonds may be left out.", "The remaining notes are on the crystal's structure and ground state.", "With spin–orbit coupling a gap in r²SCAN+rVV10 is usually too narrow, so it needn't be nearer the real one than the gap without."], "caution": "Some of these results are doubtful; see the notes after them.", "structure": {"cell": {"a": 4.939, "c": 16.352}, "sites": [["Ba", "4e", 0, 0, 0.3611], ["Hf", "2a", 0, 0, 0], ["Se", "4e", 0, 0, 0.1644], ["S", "4c", 0, 0.5, 0]], "relaxed_in": "r²SCAN+rVV10", "starting_structure": "a calculated one from the Alexandria database"}, "values": {"host_band_gap_eV": 1.41, "stable_charges": [0], "further_charges_may_be_stable": true, "transition_levels": []}, "ground_state": {"method": "r²SCAN+rVV10", "program": "our DFT code", "energy_above_hull_meV_per_atom": 0, "magnetic_order": "none"}, "notes_on_the_results": {"notes": ["VASP then ran HSE06 on two of the defect's structures and on the perfect cell, with the atoms held. Those are the states that were stable in r²SCAN or might become so, and the hybrid hasn't tested any other charge. The valence-band top is the perfect cell's highest level, moved by r²SCAN's step from its k-point to the true top, and the gap of 1.4 eV is HSE06's by our DFT code. These values leave out spin–orbit coupling, which narrows the ground state's gap by 0.11 eV.", "The study in r²SCAN has these doubts. At a charge of +1 no opposite charge draws the hole, and the perfect crystal may trap one about as deeply, as it did in about half of our other such cases. So that charge's energy and levels aren't settled. Whether a charge more positive than 0 is stable isn't known, since that turns on an energy that this method can't give. The hybrid ran only on its structures, so a level beside a charge of +1 isn't settled here either.", "The defect is neutral at every Fermi level, with no level found in the gap. No positive state was found to be stable in the gap (though the crossing (+1/0) lies only 0.03 eV inside the valence band). No negative state was found to be stable in the gap.", "Counting from the valence-band top, the study from r²SCAN+rVV10's energies, in the same gap, has (+1/0) at 0.11 eV. That study's energy at a charge of +1 isn't plain r²SCAN's, whose self-interaction tends to spread a carrier. The trapped hole's energy is taken from its orbital, as calculated in the same structure without that carrier. Not all of that study's levels are settled.", "At a charge of 0, it has 1 Hf at 2.51 Å and 5 Ba at 3.22 to 3.53 Å, where Se had 1 Hf at 2.69 Å and 5 Ba at 3.22 to 3.52 Å.", "The remaining notes are on the crystal's structure and ground state.", "At its size, the gap in r²SCAN+rVV10 is typically 20 to 40% too narrow, by our tests, and can be under half the real one."], "on_the_method": {"known_error": "This sort of defect wasn't checked systematically, but donors' levels deeper than 0.1 eV were 0.3 eV from measured ones on average, and anion vacancies' 0.5 eV."}}, "run_times": {"this_property": ["Our DFT code, r²SCAN single point, 2 runs (7 atoms): 9 s (75 k-points) and 11 s (243 k-points) on 4 vCPUs (AMD EPYC).", "Our DFT code, r²SCAN single point with band energies, 2 runs (7 atoms, 147 k-points): 10 s (bands at 7 k-points) and 16 s (bands at 65 k-points) on 4 vCPUs (AMD EPYC).", "Our DFT code, HSE06 single point with band energies (7 atoms, 72 k-points, bands at 1 k-point): 33 s on 16 vCPUs (AMD EPYC).", "Our DFT code, r²SCAN single point with band energies (7 atoms, 147 k-points, bands at 4 k-points): 15 s on 4 vCPUs (Intel Xeon).", "Our DFT code, r²SCAN DFPT Γ-point phonons, permittivity and Born charges with their ground state (7 atoms, 147 k-points, further k-points of its own for the field's response): 24 s on 16 vCPUs (AMD EPYC).", "pydefect, finite-size charge corrections, 21 runs: 2 to 5 s each on 4 vCPUs, summing to 51 s.", "Its runs, timed or not, include those on the perfect crystal, and the semilocal search for the defect's structures."]}}